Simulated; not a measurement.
{"formula": "Fe2GeO4", "space_group": "I4_1/a", "property": "each d shell's own U and V, and the gap and moments with them", "method": {"name": "linear response for U and V, starting from the crystal as relaxed in r²SCAN+U (U = 2.5 eV on Fe)", "program": "dft", "settings": {"element": "Fe"}, "run_in": "PBEsol+U+V", "as_run": ["The DFT code calculated U and V by linear response in PBEsol, in the ground state's magnetic order and with no atom moved, and repeated that until they were self-consistent."], "by_quantity": ["band gap, spin moment of Fe: PBEsol with its own U and V"], "in_general": "U, the repulsion within a d shell, and V, that with the ligands' p shells, come from their occupations' response to shifted levels, self-consistently in PBEsol, on the ground state's structure and magnetic order. A U belongs to its functional and orbitals, here the 2+ ions'. Gaps missed measured ones by 0.7 eV on average. A 3d oxide's valence top can be falsely O p, as in LiCoO₂. The DFT code calculates the states, their responses and each U and V. Our own scripts take means, gaps and orbitals' shares from its outputs, and the middle of any V that it gives only as a range.", "caveats": ["U and V are calculated, but the orbitals on which they act were chosen here partly for giving gaps nearer to some measured ones, perhaps including this crystal's."]}, "notes": ["The DFT code calculated U and V by linear response in PBEsol, in the ground state's magnetic order and with no atom moved, and repeated that until they were self-consistent."], "structure": {"origin_choice": 2, "cell": {"a": 5.953, "c": 8.469}, "sites": [["Fe", "8c", 0, 0, 0], ["Ge", "4b", 0, 0.25, 0.625], ["O", "16f", 0.0054, 0.0062, 0.7463]], "relaxed_in": "r²SCAN+U (U = 2.5 eV on Fe)", "starting_structure": "a measured one from the Crystallography Open Database"}, "values": {"mean_U_by_linear_response_in_eV": 7.14, "mean_V_to_the_ligands_by_linear_response_in_eV": 0.8, "band_gap_by_PBEsol+U+V_in_eV": 2.29, "largest_moment_of_an_atom_by_PBEsol+U+V_in_μB": 3.46, "d_share_of_the_valence-band_top_by_PBEsol+U+V_in_%": 22}, "notes_on_the_results": {"notes": ["U: Fe 7.14 eV. V: Fe–O 0.88 eV at 2.10 Å and 0.73 to 0.77 eV at 2.16 Å, with 0.78 to 0.88 eV at lengths between.", "Raising the d levels of one Fe atom drives electrons out of its shell at 0.0541 per eV with the potential held, and at 0.0396 once the other electrons have responded. U is roughly the difference of those two rates' reciprocals.", "Occupations of the natural d orbitals, out of 1: Fe, 6.18 electrons, majority 0.99 × 5 and minority 0.98, 0.09 × 2, 0.02 × 2.", "Band gap: U and V give 2.29 eV, the same U alone gives 2.30 eV, and plain PBEsol gives none.", "Moments within atomic spheres, with U and V, with the same U alone and with neither, in turn: Fe 3.46, 3.48 and 3.35 μB.", "Within 0.3 eV of the k-mesh's band edges, the valence band is 76% O p and 22% Fe d, and the conduction band 5% O p, 4% Fe d and 91% other orbitals. Here d is counted on the 2+ ions' orbitals, and the other orbitals are all the rest, such as s bands and the other cations' empty shells. So large a U sinks the filled d levels too far: the top came out mostly O p even in oxides whose real top is a 3d shell's, such as LiCoO₂, so this can't show whether the real top is d or p."]}, "run_times": {"this_calculation": ["PBEsol+U+V self-consistent Hubbard parameters by DFPT with ground states and bands (28 atoms, 2×2×2 k-mesh, 2-point q-mesh, spin-polarised): 17 min on 60 vCPUs (AMD EPYC)."]}}